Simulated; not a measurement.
{"formula": "Li2Sn(OH)6", "space_group": "P2_1/c", "property": "spin–orbit splittings at the band edges", "method": {"name": "r²SCAN with spin–orbit coupling", "program": "dft", "known_error": "In our tests on 11 semiconductors with no atom heavier than tellurium, r²SCAN's split-off energies were typically 5% under the measured ones (in Carrier and Wei, arXiv:cond-mat/0403409), while its gaps are usually too narrow, and its spin splittings have had only one test against measurement (Sakano et al., arXiv:1205.3005)."}, "notes": ["The bands, and so the gap, were made self-consistent with spin–orbit coupling, with no atom moved.", "The crystal has an inversion, which with time reversal keeps every level twofold, so no band's spins are split.", "The remaining notes are on the crystal's structure and ground state.", "The gap in r²SCAN is typically 20 to 30% too narrow, by our tests."], "values": {"r²SCAN_gap_without_the_coupling_eV": 4.71, "r²SCAN_gap_with_the_coupling_eV": 4.71, "valence_top_at": "Γ", "conduction_bottom_at": "Γ", "valence_spin_splitting_meV": 0, "valence_spin_splitting_coefficient_α_eV_Å": 0, "conduction_spin_splitting_meV": 0, "conduction_spin_splitting_coefficient_α_eV_Å": 0}, "structure": {"cell": {"a": 5.147, "b": 5.412, "c": 9.969, "beta": 113.88}, "sites": [["Li", "4e", 0.4434, 0.2438, 0.8447], ["Sn", "2a", 0, 0, 0], ["O", "4e", 0.0884, 0.2409, 0.8649], ["O", "4e", 0.2393, 0.7288, 0.9532], ["O", "4e", 0.387, 0.0911, 0.1645], ["H", "4e", 0.0565, 0.7425, 0.7349], ["H", "4e", 0.1575, 0.5627, 0.9314], ["H", "4e", 0.5003, 0.18, 0.1213]], "relaxed_in": "r²SCAN", "starting_structure": "a measured one from the Crystallography Open Database"}, "ground_state": {"method": "r²SCAN", "program": "dft", "energy_above_hull_meV_per_atom": 0, "magnetic_order": "none"}, "notes_on_the_results": {"notes": ["Without the coupling, neither edge is a threefold level that lies clear of the other bands, so no split-off energy is given."]}, "run_times": {"this_property": ["r²SCAN+SOC single point with band energies (30 atoms, 36 k-points, with a search for the band edges over many further k-points): 13 s on 16 vCPUs (AMD EPYC)."]}}